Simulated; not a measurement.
{"formula": "SrRh", "space_group": "Cmcm", "property": "orbital make-up of the electronic states", "method": {"name": "r²SCAN, with Löwdin's projections of the states", "program": "our DFT code", "known_error": "In our tests on 61 crystals, our DFT code and VASP agreed within 0.05 eV on a centre and 1 point on a share nine times in ten, but another choice of orbitals often changes a share by 10 to 60% of itself, and typically moves a centre by 0.1 eV, or by 0.3 for an early metal's d and 0.7 for a metal's p."}, "notes": ["Our DFT code projects the states on free atoms' orbitals, made orthogonal by Löwdin's method, and our own script averages over energy, so counts and shares are approximate.", "A shell's centre is the mean energy of the middle 80% of its filled states, over all its element's atoms, and its marks are the means around their 10% and 90% points. Its count includes its share of the bonds, so a formally empty shell has one too.", "Energies are from the Fermi level, and states are counted down to −12 eV. A shell may have gaps between its marks, so its centre is a mean and needn't be a level. Weight in a distant band can pull a mark far out, and the centre too.", "Densities of states are of both spins, and are converged to about 5%, except beside narrow peaks and in dips. Those at the Fermi level are averaged over about 0.1 eV, so beside a steep edge they take in its tail.", "The rest of the states lies in shells that aren't named, such as most elements' outer s, or in no orbital, as between the atoms. Most metals' empty p shells aren't projected on, so their neighbours' counts and shares take in part of that weight.", "The empty d shell of Sr is projected on for the shares, and not for the counts.", "The d shell of Sr is wide enough to take in part of the neighbours' states, so its weight at the Fermi level can be too high."], "values": {"filled_shells": {"Rh 4d": {"electrons_per_atom": 8.6, "centre_eV": -2.15, "lower_mark_eV": -3.8, "upper_mark_eV": -0.8}}, "states_at_the_fermi_level_per_eV_per_atom": 0.57, "mean_states_per_eV_per_atom_in_ranges_from_the_fermi_level": {"−1.5 to 0 eV": 1.14, "−0.3 to 0 eV": 0.55, "0 to 0.3 eV": 0.77, "0 to 1.5 eV": 0.56}, "shares_at_the_fermi_level_percent": {"Rh 4d": 65, "Sr 4d": 19, "the rest": 16}, "states_at_the_fermi_level_per_eV_per_atom_of_its_element": {"Sr 4d": 0.22, "Rh 4d": 0.75}}, "structure": {"cell": {"a": 4.724, "b": 10.334, "c": 4.522}, "sites": [["Sr", "4c", 0, 0.1454, 0.25], ["Rh", "4c", 0, 0.4604, 0.25]], "relaxed_in": "r²SCAN", "starting_structure": "a calculated one from the Alexandria database"}, "ground_state": {"method": "r²SCAN", "program": "our DFT code", "energy_above_hull_meV_per_atom": 3, "magnetic_order": "none"}, "notes_on_the_results": {"notes": ["Within 1.5 eV of the Fermi level the density of states, per eV and atom and averaged over about 0.1 eV, is highest (2.13) at the lower end of that range. Within 1.5 eV of the Fermi level it is lowest (0.42) at +1.05 eV."]}, "run_times": {"this_property": ["Our DFT code, r²SCAN single point with density of states, 2 runs (4 atoms, 8×8×8 k-mesh, 15×15×15 k-mesh for the density of states): 11 to 15 s each on 16 vCPUs (Intel Xeon).", "Of these, the runs added for the analysis of the shells (methods run: r²SCAN) used 2.9 vCPU-minutes.", "Of these, the runs added for the analysis of the Fermi level (methods run: r²SCAN) used 4.0 vCPU-minutes.", "A calculation may also rest on runs that weren't added for it."]}}